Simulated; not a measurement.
{"formula": "YbPuO4", "space_group": "R-3m", "property": "Bader charges", "method": {"name": "r²SCAN+U (U = 1 eV on Pu), with Bader's analysis of the density", "program": "our DFT code", "known_error": "In our tests on over 100 crystals, our DFT code's and VASP's mean charges of an element differed by 0.01 e in the median, and by about 0.3 e at most, in perchlorates, where our DFT code's match a calculation with all the electrons."}, "notes": ["A Bader charge is not an oxidation state: in a salt it's usually smaller, and in an alloy it also counts how the atoms share the space.", "Our own script averages the atoms' charges, and gives any maximum of the density on a bond between two like atoms of a non-metal or metalloid to those atoms.", "The values leave out spin–orbit coupling.", "The remaining notes are on the crystal's structure and ground state.", "r²SCAN binds trivalent Yb too weakly, by about 0.6 eV for each Yb atom beyond its usual error, and divalent YbCl₂ by 0.4, in our tests against measurement. It also puts Yb's filled 4f levels too high, which narrows the gap of a compound of divalent Yb or closes it.", "Beside the open 4f shell of trivalent Ce, Eu or Yb, the gap in r²SCAN+U usually opens at the 4f levels, and was 4 to 8 times too narrow in our tests on five oxides.", "With spin–orbit coupling a gap in r²SCAN+U is usually too narrow, so it needn't be nearer the real one than the gap without.", "r²SCAN+U can choose the wrong magnetic order, or give one to a crystal that really has none."], "caution": "The crystal's structure or ground state is in some doubt; see the notes after the results.", "structure": {"cell": {"a": 3.82, "c": 17.567}, "sites": [["Yb", "3a", 0, 0, 0], ["Pu", "3b", 0, 0, 0.5], ["O", "6c", 0, 0, 0.1299], ["O", "6c", 0, 0, 0.3795]], "relaxed_in": "r²SCAN+U (U = 1 eV on Pu)", "starting_structure": "a calculated one from the Alexandria database"}, "values": {"mean_charges_e": {"Yb": 2.19, "Pu": 2.62, "O": -1.2}, "mean_basin_volumes_Å3": {"Yb": 11.9, "Pu": 13.9, "O": 12.1}}, "ground_state": {"method": "r²SCAN+U", "program": "our DFT code", "energy_above_hull_meV_per_atom": 0, "magnetic_order": "ferrimagnetic"}, "notes_on_the_results": {"notes": ["The remaining notes are on the crystal's structure and ground state.", "The ground state's moments on plutonium are the spins alone, without the orbital moments that spin–orbit coupling brings. The real moments on plutonium, and their order, may be quite different, or they may vanish."]}, "run_times": {"this_property": ["Our DFT code, r²SCAN+U single point with Bader charges (6 atoms, 500 k-points, spin-polarised): 53 s on 4 vCPUs (Intel Xeon)."]}}